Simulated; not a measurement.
{"formula": "Ir2FeAl", "space_group": "Fm-3m", "property": "plasma frequency and Fermi velocity", "method": {"name": "r²SCAN", "program": "The DFT code and BoltzTraP2 26.3.1", "known_error": "In our tests on 28 metals, its plasma frequencies missed the measured ones by 13% in the median and were mostly too high, most of all in the magnets Fe and FeSn, at 1.7 and 2.6 times the measured."}, "notes": ["BoltzTraP2 interpolated the bands from 145 irreducible k-points. The sums over the Fermi surface are at 300 K, without spin–orbit coupling. The plasma frequency is Drude's, unscreened. All electrons are taken to have one mean free path λ, which isn't calculated. Correlations that make electrons heavier are left out.", "These are the figures of the magnetic order that is given, and can change much with that order.", "The remaining notes are on the crystal's structure and ground state.", "r²SCAN puts the magnetic metals Cr, Fe and Co too low in energy beside many of their compounds, so one that has been made can seem unstable, most of all where that element is among its competing phases.", "r²SCAN can give a metal moments that are too large, or that the real one lacks, and can choose the wrong order."], "values": {"plasma_frequency_eV": 4.46, "rms_fermi_velocity_1e5_m_per_s": 4.59, "resistivity_times_mean_free_path_1e-16_ohm_m2": 17.3, "spin_polarisation_of_current_percent": 73}, "structure": {"cell": {"a": 6.004}, "sites": [["Ir", "8c", 0.25, 0.25, 0.25], ["Fe", "4a", 0, 0, 0], ["Al", "4b", 0.5, 0.5, 0.5]], "relaxed_in": "r²SCAN", "starting_structure": "a calculated one from the Materials Project"}, "ground_state": {"method": "r²SCAN", "program": "dft", "energy_above_hull_meV_per_atom": 20, "magnetic_order": "ferromagnetic"}, "notes_on_the_results": {"notes": ["The mean plasma frequency is 4.14 eV for the majority spin and 1.65 eV for the minority spin, which add in squares. In these sums the two spins have 0.07 and 0.42 states per eV and atom, with root-mean-square velocities of 11.4 and 1.83 × 10⁵ m/s. With one relaxation time, the current's spin polarisation is 73%, in favour of the majority spin.", "The remaining notes are on the crystal's structure and ground state.", "The crystal lies 20 meV per atom above another structure of this formula, one from our own calculations in space group P4/mmm."]}, "run_times": {"this_property": ["r²SCAN single point with band energies, 3 runs (4 atoms, 16×16×16 k-mesh, spin-polarised): from 13 s (bands at 56 k-points) to 23 s (bands at 320 k-points) on 4 vCPUs (AMD EPYC), summing to 49 s.", "BoltzTraP2, band interpolation and Boltzmann transport, 2 runs (4 atoms, 8 bands): 16 s (56 irreducible k-points) and 16 s (145 irreducible k-points) on 4 vCPUs (AMD EPYC).", "Together these used 5.4 vCPU-minutes."]}}